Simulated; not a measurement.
{"property": "binding energies and charge levels of a defect pair", "host": "quartz-type GeO₂", "formula": "GeO2", "space_group": "P3_121", "defect": "F on a site of O next to Y on a site of Ge", "symbol": "F_O–Y_Ge", "method": "The defects' values and the gaps are calculated by DFT, and not measured. The main ones are the hybrid HSE06's, with PBE0's and r²SCAN's beside them where those were obtained. The program is the DFT code, a plane-wave PAW code, at 420 eV, with one mean-value k-point in each supercell. In every functional the cell is held at r²SCAN's lattice, and the host's sites and the distances between them are r²SCAN's. At each charge r²SCAN relaxed many starts in the small cell (sites, bonds made or broken, spins and random moves), and the best of those in the main cell. HSE06 then relaxed the best few at the charges that might be stable, with further starts where a carrier might settle on one atom. PBE0, whose gap is wider, relaxed HSE06's lowest states again. Charged cells have Kumagai and Oba's correction (Phys. Rev. B 89, 195205), by our own code, with the static permittivity. Band edges are the perfect crystal's in the same functional, a hybrid's from a coarse mesh plus r²SCAN's change to a fine one, and they aren't shifted to the measured gap. As a check of the size, r²SCAN's lowest structures were relaxed again in the large cell. There is no spin–orbit coupling, dispersion term or vibrational energy. Each run's spin is collinear and fixed. Open shells with no net spin were tried only on dangling bonds in a covalent crystal, or where some moments had turned over by themselves. Holes on separate anions were mostly tried only with parallel spins, so their net spin is undecided.", "known_error": "Against 60 measured levels of pairs, most of them in Si and none a deep one in an oxide, this method's HSE06 missed by 0.09 eV on average and by at most 0.42, so close levels or spins may be in the wrong order, and 14 of the 60 came out metastable or at or beyond a band's edge. Against 18 measured binding energies HSE06 missed by 0.21 eV on average and by at most 0.74, nearly always binding too strongly. Other functionals' values weren't checked against measurements. Levels in wide-gap oxides and nitrides are probably less sure, since they move with the share of exact exchange. The large cell moved about 95% of r²SCAN's levels and bindings by 0.09 eV or less, though it tends to move a layered host's further. Searching 61 defects again, with three times the random moves, found a lower state in HSE06 for 5 of them, by 0.2 to 0.5 eV, and at 7 of 183 stable charges.", "definitions": "The two parts are nearest neighbours of their kinds of site, and an interstitial lies beside its partner or on an atom beside it. A binding energy is the separate parts' energy less the pair's, so it's positive where they attract. At a fixed charge the parts share it in the cheapest way that their counted states allow, which may leave a hole (h⁺) or an electron (e⁻) to the crystal. At a given Fermi level each has its own stable charge, and electrons come and go at that level. A neutral defect is the lowest of its neutral state and its charged ones with their carriers given to the crystal, at the band's edge or self-trapped. Each charge has the lowest sites, shape and spin that were found for it, so a level may join states on unlike sites. Levels are thermodynamic. Stable charges, structures and unlabelled values are HSE06's. A level at or just beyond an edge is of a localised state, and may lie inside the real gap, above all where HSE06's is too narrow. Another functional's values are for the same charges, from its own valence band, and may lie outside its own gap. They're left out where no such state was obtained in it, or its lowest isn't counted. A state isn't counted if a carrier has over 30% of its weight spread on the far half of the atoms, so shallow, hydrogen-like levels are missing, and such a donor or acceptor shows as charged across the gap. Nor is one in which the host breaks down at an extreme charge, by joining its anions with more holes than the parts bring or by further atoms leaving their sites, though most that have a milder charge's shape do count, as do most pairs with v_O at +2. Such states weren't searched in full. A state's energy is its cell's less the perfect cell's, with its electrons exchanged at the valence band's top and no reservoir for its atoms. Its nearest atoms are in Å from its middle. An atom's moment is the spin in its share of the cell, which can be a neighbour's dangling bond's. A small v is a vacancy.", "notes_with_values_in_HSE06_unless_they_name_another_method": ["Some of these results are doubtful; see the notes after them."], "band_gap_eV": {"HSE06": 5.47, "PBE0": 6.21, "r2SCAN": 4.22}, "binding_energies": {"at_fixed_charge": [{"reaction": "F_O(+1) + Y_Ge(+1) → F_O–Y_Ge(+2)", "doubt": "Undecided, since in HSE06 it would move by -0.4 eV with the rearranged states that aren't counted.", "binding_eV": {"HSE06": 0.91, "PBE0": 0.91}}, {"reaction": "F_O(+1) + Y_Ge(0) → F_O–Y_Ge(+1)", "binding_eV": {"HSE06": 1.44, "PBE0": 1.44, "r2SCAN": 1.39, "r2SCAN_in_the_large_cell": 1.42}}, {"reaction": "F_O(+1) + Y_Ge(-1) → F_O–Y_Ge(0)", "binding_eV": {"HSE06": 1.96, "PBE0": 1.96, "r2SCAN": 1.92, "r2SCAN_in_the_large_cell": 1.92}}, {"reaction": "F_O(-1) + Y_Ge(-1) → F_O–Y_Ge(-2)", "binding_eV": {"HSE06": 0.2, "PBE0": 0.21, "r2SCAN": 0.21, "r2SCAN_in_the_large_cell": 0.16}}], "by_fermi_level_in_HSE06": [{"fermi_level": "the host's own trapped hole's", "reaction": "F_O(+1) + Y_Ge(+2) + e⁻ → F_O–Y_Ge(+2)", "doubt": "Undecided, since in HSE06 it would move by -0.4 eV with the rearranged states that aren't counted.", "binding_eV": {"HSE06": 0.4}}, {"fermi_level": "mid-gap", "reaction": "F_O(+1) + Y_Ge(-1) → F_O–Y_Ge(0)", "binding_eV": {"HSE06": 1.96}}, {"fermi_level": "the conduction band's bottom", "reaction": "F_O(-1) + Y_Ge(-1) → F_O–Y_Ge(-2)", "binding_eV": {"HSE06": 0.2}}], "between_neutral_defects_in_HSE06": {"binding_eV": {"HSE06": 4.9}, "with_their_carriers_in_the_crystal": []}, "further_apart_in_r2SCAN": {"charge": 0, "about": "Some pairings beyond nearest neighbours, on the nearest pair's kinds of site, each relaxed once at its spin, with no search. A negative energy means that it's bound more strongly.", "pairings": [{"sites_apart_Å": 3.39, "energy_above_the_nearest_pair_eV": {"r2SCAN": 1.12}}, {"sites_apart_Å": 3.42, "energy_above_the_nearest_pair_eV": {"r2SCAN": 1.43}}, {"sites_apart_Å": 3.63, "energy_above_the_nearest_pair_eV": {"r2SCAN": 1.25}}, {"sites_apart_Å": 4.08, "energy_above_the_nearest_pair_eV": {"r2SCAN": 1.24}}]}}, "stable_charges_in_HSE06": [2, 1, 0, -2], "charge_transition_levels": [{"transition": "(+2/+1)", "above_valence_band_eV": {"HSE06": 0.59, "PBE0": 0.99}, "below_conduction_band_in_HSE06_eV": 4.88}, {"transition": "(+1/0)", "above_valence_band_eV": {"HSE06": 1.23, "PBE0": 1.63, "r2SCAN": 0.44, "r2SCAN_in_the_large_cell": 0.47}, "below_conduction_band_in_HSE06_eV": 4.24}, {"transition": "(0/-2)", "above_valence_band_eV": {"HSE06": 5.12, "PBE0": 5.52, "r2SCAN": 4.15, "r2SCAN_in_the_large_cell": 4.17}, "below_conduction_band_in_HSE06_eV": 0.34}], "levels_of_metastable_charges_between": [{"transition": "(-1/-2)", "above_valence_band_eV": {"HSE06": 4.53, "r2SCAN": 3.61}, "below_conduction_band_in_HSE06_eV": 0.94}], "parts_alone": {"F_O": {"stable_charges_in_HSE06": [1, -1], "charge_transition_levels": [{"transition": "(+1/-1)", "above_valence_band_eV": {"HSE06": 4.24, "PBE0": 4.64, "r2SCAN": 3.3, "r2SCAN_in_the_large_cell": 3.29}, "below_conduction_band_in_HSE06_eV": 1.22}], "levels_of_metastable_charges_between": [{"transition": "(+1/0)", "above_valence_band_eV": {"HSE06": 4.69, "PBE0": 5.09, "r2SCAN": 3.69, "r2SCAN_in_the_large_cell": 3.67}, "below_conduction_band_in_HSE06_eV": 0.78}, {"transition": "(0/-1)", "above_valence_band_eV": {"HSE06": 3.8, "PBE0": 4.19, "r2SCAN": 2.91, "r2SCAN_in_the_large_cell": 2.91}, "below_conduction_band_in_HSE06_eV": 1.67}]}, "Y_Ge": {"stable_charges_in_HSE06": [2, 1, 0, -1], "charge_transition_levels": [{"transition": "(+2/+1)", "above_valence_band_eV": {"HSE06": 0.53, "PBE0": 0.93}, "below_conduction_band_in_HSE06_eV": 4.94}, {"transition": "(+1/0)", "above_valence_band_eV": {"HSE06": 1.12, "PBE0": 1.52}, "below_conduction_band_in_HSE06_eV": 4.35}, {"transition": "(0/-1)", "above_valence_band_eV": {"HSE06": 1.75, "PBE0": 2.15, "r2SCAN": 0.97, "r2SCAN_in_the_large_cell": 0.98}, "below_conduction_band_in_HSE06_eV": 3.72}]}}, "states": [{"method": "HSE06", "charge": 2, "stable_for_fermi_levels_eV": [0.0, 0.59], "net_spin_μB": 2, "structure": "One Y lies between the sites, with 6 O at 1.98 to 2.85 Å and 1 F at 2.19 Å. One F lies 0.67 Å from a 2-fold site of O, with 1 Ge at 1.82 Å and 1 Y at 2.19 Å. A 4-fold site of Ge is empty, 1.77 Å from the Y and 2.18 Å from the F. Those two atoms are 2.19 Å apart. Its largest moments, in μB, are 0.97 on O and 0.91 on O.", "energy_eV": {"HSE06": 197.914}, "of_which_Kumagai_Oba_correction_eV": 1.172, "nearest_atoms": ["Y -0.23 1.04 -0.31", "F 1.15 -0.65 -0.15", "O -1.72 -0.69 -0.97", "O -1.00 -1.47 1.79", "Ge 2.04 -1.08 -1.68", "O -1.68 1.28 1.01", "O -1.54 2.13 -1.97", "O 0.50 3.23 -0.89", "O 1.33 2.44 1.41"], "next_state_found": {"method": "HSE06", "higher_by_eV": {"HSE06": 0.07}, "net_spin_μB": 2, "structure": "One F lies 0.67 Å from a 2-fold site of O, with 1 Ge at 1.82 Å and 1 Y at 2.18 Å. One Y lies between the sites, with 6 O at 1.97 to 2.90 Å and 1 F at 2.18 Å. A 4-fold site of Ge is empty, 2.21 Å from the F and 1.71 Å from the Y. Those two atoms are 2.18 Å apart. Its largest moments, in μB, are 0.97 on O and 0.92 on O."}}, {"method": "HSE06", "charge": 1, "stable_for_fermi_levels_eV": [0.59, 1.23], "net_spin_μB": 1, "structure": "One Y lies between the sites, with 5 O at 2.00 to 2.76 Å and 1 F at 2.19 Å. One F lies 0.72 Å from a 2-fold site of O, with 1 Ge at 1.82 Å and 1 Y at 2.19 Å. A 4-fold site of Ge is empty, 1.19 Å from the Y and 2.32 Å from the F. Those two atoms are 2.19 Å apart. Its largest moments, in μB, are 0.94 on O.", "energy_eV": {"HSE06": 198.502}, "of_which_Kumagai_Oba_correction_eV": 0.337, "nearest_atoms": ["Y -0.53 0.67 -0.23", "F 1.38 -0.42 -0.21", "O -0.80 -1.17 1.62", "O -1.68 -0.81 -1.06", "Ge 2.15 -0.95 -1.76", "O -1.54 1.66 1.17", "O -1.52 2.11 -1.90"], "next_state_found": {"method": "HSE06", "higher_by_eV": {"HSE06": 0.04}, "net_spin_μB": 1, "structure": "One Y lies 0.94 Å from a 4-fold site of Ge, with 5 O at 2.02 to 2.95 Å and 1 F at 2.16 Å. One F lies 0.69 Å from a 2-fold site of O, with 1 Ge at 1.81 Å and 1 Y at 2.16 Å. Those two atoms are 2.16 Å apart. Its largest moments, in μB, are 0.93 on O."}}, {"method": "HSE06", "charge": 0, "stable_for_fermi_levels_eV": [1.23, 5.12], "net_spin_μB": 0, "structure": "One Y lies on a 4-fold site of Ge, with 3 O at 2.05 to 2.07 Å and 1 F at 2.20 Å. One F lies 0.61 Å from a 2-fold site of O, with 1 Ge at 1.80 Å and 1 Y at 2.20 Å. Those two atoms are 2.20 Å apart.", "energy_eV": {"HSE06": 199.73}, "of_which_Kumagai_Oba_correction_eV": 0, "nearest_atoms": ["Y -1.00 -0.11 0.44", "F 1.00 0.11 -0.44", "Ge 1.79 -0.73 -1.82", "O -1.82 1.67 1.05", "O -1.34 -1.38 2.04", "O -2.02 -0.95 -1.15"], "next_state_found": {"method": "HSE06", "higher_by_eV": {"HSE06": 0.03}, "net_spin_μB": 0, "structure": "One Y lies on a 4-fold site of Ge, with 3 O at 2.05 to 2.06 Å and 1 F at 2.23 Å. One F lies 0.31 Å from a 2-fold site of O, with 1 Ge at 1.78 Å and 1 Y at 2.23 Å. Those two atoms are 2.23 Å apart."}}, {"method": "HSE06", "charge": -1, "stable_for_fermi_levels_eV": null, "net_spin_μB": 1, "structure": "One F lies 0.99 Å from a 2-fold site of O, with 1 Y at 2.16 Å, 2 Ge at 2.16 to 2.78 Å and 2 O at 2.67 to 2.78 Å. One Y lies 0.38 Å from a 4-fold site of Ge, with 3 O at 2.06 to 2.09 Å and 1 F at 2.16 Å. Those two atoms are 2.16 Å apart. Its largest moments, in μB, are 0.47 on Ge and 0.14 on F.", "energy_eV": {"HSE06": 205.449}, "of_which_Kumagai_Oba_correction_eV": 0.169}, {"method": "HSE06", "charge": -2, "stable_for_fermi_levels_eV": [5.12, 5.47], "net_spin_μB": 0, "structure": "One F lies between the sites, with 1 Ge at 1.97 Å, 1 Y at 2.21 Å and 3 O at 2.44 to 2.51 Å. One Y lies 0.44 Å from a 4-fold site of Ge, with 4 O at 2.10 to 3.06 Å and 1 F at 2.21 Å. A 2-fold site of O is empty, 1.50 Å from the F and 1.39 Å from the Y. Those two atoms are 2.21 Å apart.", "energy_eV": {"HSE06": 209.976}, "of_which_Kumagai_Oba_correction_eV": 0.83, "nearest_atoms": ["F -1.12 0.26 0.23", "Y 0.88 -0.69 0.16", "Ge 0.52 1.48 -1.75", "Ge -2.03 1.00 1.82", "O 2.27 -0.49 1.72", "O -0.04 -2.50 0.69", "O 2.23 -1.27 -1.36", "O -0.39 0.85 2.48"], "next_state_found": {"method": "HSE06", "higher_by_eV": {"HSE06": 0.12}, "net_spin_μB": 0, "structure": "One F lies between the sites, with 1 Ge at 1.97 Å, 1 Y at 2.26 Å and 3 O at 2.45 to 2.54 Å. One Y lies 0.31 Å from a 4-fold site of Ge, with 3 O at 2.09 to 2.12 Å and 1 F at 2.26 Å. A 2-fold site of O is empty, 1.58 Å from the F and 1.52 Å from the Y. Those two atoms are 2.26 Å apart."}}], "search": {"charges_tried": [-4, -3, -2, -1, 0, 1, 2, 3, 4], "r2SCAN_relaxations_in_the_small_cell": 493, "r2SCAN_relaxations_in_the_main_cell": 79, "HSE06_relaxations": 45}, "host_crystal": {"lattice": "relaxed in r²SCAN", "primitive_cell_Å": ["4.9865 0.0000 0.0000", "-2.4932 4.3184 0.0000", "0.0000 0.0000 5.6772"], "atoms_Å": ["Ge 2.2495 0.0000 1.8924", "Ge -1.1247 1.9481 3.7848", "Ge 1.3685 2.3703 0.0000", "O -1.2737 3.0090 2.4028", "O 0.5242 1.7109 4.2952", "O 0.7495 3.9169 0.5104", "O 3.2427 0.4015 3.2744", "O 1.2196 1.3094 1.3820", "O 3.0174 2.6075 5.1668"], "static_permittivity_in_r2SCAN_xx_yy_zz": [5.9, 5.9, 6.0], "supercells": {"small": {"atoms": 72, "nearest_image_Å": 10.3}, "main": {"atoms": 126, "nearest_image_Å": 12.4, "matrix": [[0, 1, -2], [2, -1, 0], [-3, -2, 0]], "k_point": [0.23, 0.353, -0.208]}, "large": {"atoms": 270, "nearest_image_Å": 16}}}, "notes_on_the_results": {"notes_with_values_in_HSE06_unless_they_name_another_method": ["F_O–Y_Ge(+2) has a state in which atoms of the host have joined or left their sites to take the further holes, which isn't counted. It would lie under the less positive charges for a Fermi level below 1.26 eV. The state that is given lies 0.71 eV above it.", "F_O–Y_Ge(+3) has a state in which atoms of the host have joined or left their sites to take the further holes, which isn't counted. It would lie under the less positive charges for a Fermi level below 1.13 eV.", "F_O–Y_Ge(+4) has a state in which atoms of the host have joined or left their sites to take the further holes, which isn't counted. It would lie under the less positive charges for a Fermi level below 1.02 eV.", "Y_Ge(+2) has another spin within 0.1 eV, so its spin is undecided.", "Y_Ge(+1) has another spin within 0.1 eV, so its spin is undecided.", "In r²SCAN, at some Fermi levels, the atoms of Y_Ge are lower as another defect of charge +3, which isn't counted. There: One Ge lies between the sites, with 5 O at 1.79 to 1.95 Å and 1 Ge at 2.71 Å. One O lies between the sites, with 2 O at 1.43 to 1.48 Å and 1 Y at 2.95 Å. One Y lies 0.73 Å from a 2-fold site of O, with 7 O at 2.00 to 2.95 Å. One O lies between the sites, with 1 Ge at 1.72 Å and 1 Y at 2.00 Å. A 4-fold site of Ge is empty, 1.59 Å from the Ge, 4.27 Å from the O and 1.68 Å from the Y. A 2-fold site of O is empty, 5.96 Å from the Ge, 2.49 Å from the O and 2.76 Å from the Y. A 4-fold site of Ge is empty, 4.66 Å from the Ge, 1.46 Å from the O and 1.64 Å from the Y.", "Y_Ge(+1) has a state in which atoms of the host have joined or left their sites to take the further holes, which isn't counted. It would lie under the less positive charges for a Fermi level below 1.98 eV. The state that is given lies 1.09 eV above it.", "Y_Ge(+2) has a state in which atoms of the host have joined or left their sites to take the further holes, which isn't counted. It would lie under the less positive charges for a Fermi level below 1.50 eV. The state that is given lies 1.35 eV above it.", "The search of Y_Ge(+2) was cut short, or few of its relaxations ended as this defect, so a lower state may be missing.", "Y_Ge(+3) has a state in which atoms of the host have joined or left their sites to take the further holes, which isn't counted. It would lie under the less positive charges for a Fermi level below 1.50 eV.", "In HSE06 the host traps a hole by itself, 0.03 eV from the band's edge, so a further one that a defect holds no more than 0.05 eV deeper isn't counted."]}, "run_times": ["search of many r²SCAN relaxations, four at a time, in the small cell, 12 runs (72 atoms): 511 to 3,580 s each on 16 vCPUs (AMD EPYC).", "r²SCAN relaxation, in the main cell, 84 runs: 32 to 621 s each on 8 vCPUs (AMD EPYC, Intel Xeon).", "HSE06 band edges, in the primitive cell (9 atoms): 16 s on 32 vCPUs (AMD EPYC).", "r²SCAN band edges, in the primitive cell, 2 runs (9 atoms): 5 to 15 s each on 32 vCPUs (AMD EPYC).", "HSE06 relaxation, in the main cell, 46 runs: 5 to 29 s each on one H100.", "r²SCAN relaxation, in the large cell, 5 runs: 4 to 13 s each on one H100.", "PBE0 relaxation, in the main cell, 5 runs: 5 to 16 s each on one H100.", "PBE0 band edges, in the primitive cell (9 atoms): 15 s on 32 vCPUs (AMD EPYC)."]}